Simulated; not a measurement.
{"formula": "CsUO3F", "space_group": "P2_1/m", "property": "electric field gradients and quadrupole couplings", "method": {"name": "r²SCAN", "program": "dft", "known_error": "In our tests on 74 crystals, 83 quadrupole couplings of various elements lay typically 10% from the measured ones, and within 25% four times in five, though small ones can be far off."}, "notes": ["The gradients are for atoms at rest. Vzz is the tensor's principal value of largest size. A coupling is the size of eQVzz/h, for the isotope's tabulated quadrupole moment Q (Stone, IAEA, INDC(NDS)-0833, 2021). A site's number counts its element's sites in the structure's order. The gradients are calculated with harder PAW data than usual, which can change the gradients at elements other than U by about a tenth.", "Spin–orbit coupling is left out, which can move the gradients at and beside U. In our tests it moved some heavy elements' by next to nothing, and Bi's in Bi₂Se₃ by over half.", "The remaining notes are on the crystal's structure and ground state.", "Where empty 5f levels set the gap, that in r²SCAN can be far narrower than a hybrid functional's, and we haven't tested it against measurement.", "With spin–orbit coupling a gap in r²SCAN is usually too narrow, so it needn't be nearer the real one than the gap without."], "values": {"sites": {"Cs": {"Vzz_1e21_V_per_m2": -10.5, "asymmetry": 0.6, "isotope": "133Cs", "quadrupole_coupling_size_MHz": 0.868, "highest_NQR_line_MHz": 0.179}, "U": {"Vzz_1e21_V_per_m2": -61.7, "asymmetry": 0.72, "Vzz_axis": "along b"}, "O1": {"Vzz_1e21_V_per_m2": 1.61, "asymmetry": 0.03, "isotope": "17O", "quadrupole_coupling_size_MHz": 0.994, "highest_NQR_line_MHz": 0.298}, "O2": {"Vzz_1e21_V_per_m2": 1.8, "asymmetry": 0.71, "isotope": "17O", "quadrupole_coupling_size_MHz": 1.11, "highest_NQR_line_MHz": 0.309}, "O3": {"Vzz_1e21_V_per_m2": -1.91, "asymmetry": 0.09, "isotope": "17O", "quadrupole_coupling_size_MHz": 1.18, "highest_NQR_line_MHz": 0.354}, "F": {"Vzz_1e21_V_per_m2": -4.31, "asymmetry": 0.75}}}, "structure": {"cell": {"a": 7.639, "b": 3.921, "c": 8.208, "beta": 111.18}, "sites": [["Cs", "2e", 0.194, 0.25, 0.2834], ["U", "2e", 0.338, 0.25, 0.8064], ["O", "2e", 0.1456, 0.25, 0.8909], ["O", "2e", 0.4911, 0.25, 0.6788], ["O", "2e", 0.5309, 0.25, 0.0945], ["F", "2e", 0.829, 0.25, 0.3706]], "relaxed_in": "r²SCAN", "starting_structure": "a calculated one, made by putting other elements into a structure from the Materials Project or the Crystallography Open Database and relaxing it with the learned potential PET-OMat"}, "ground_state": {"method": "r²SCAN", "program": "dft", "energy_above_hull_meV_per_atom": 26, "magnetic_order": "none"}, "run_times": {"this_property": ["r²SCAN single point with electric field gradients (12 atoms, 168 k-points, 800 eV cutoff): 1.8 min on 4 vCPUs (AMD EPYC)."]}}